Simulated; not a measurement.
{"material": "amorphous Al₀.₅Ge₀.₅O₁.₂₇N₀.₃₂ on GaN", "family": "amorphous insulators on GaN and silicon carbide", "design": {"channel": "GaN", "host": "Al", "guest": "Ge", "share": 0.5, "nitrogen": 0.2}, "what": "one periodic stack of amorphous Al₀.₅Ge₀.₅O₁.₂₇N₀.₃₂ and GaN(0001), with two interfaces", "formula": "Al25Ga120Ge25H18N137O71", "method": "Quenched from the melt with the learned potential PET-MAD, and partly relaxed in r²SCAN with the channel's inner planes held. The barriers use this stack's line-up, HSE06 edges for the channel, and dielectric-dependent PBE0 edges for the vibrating glass. The channel is two mirrored halves, whose backs are capped with hydrogen and face each other across a gap.", "check_against_measurements": {"summary": "Barriers for holes were compared with 18 photoemission values from three groups, mostly of simple oxides on GaN. A change of insulator within one group's values was 0.63 eV off, against 1.03 eV for predicting no change, but among the metal oxides alone it was hardly better than predicting no change. Barriers for electrons failed the same check (1.6 eV off, no better than no change), and oxynitrides, the interface's own dipole and the other properties are unchecked.", "properties": {"barrier for holes": {"bar": "missed, with an error in a change of 0.63 eV, where 0.5 was allowed and predicting no change gives 1.03", "least_change_taken_as_resolved": "0.65 eV"}}, "failed": {"barrier for electrons": "an error in a change of 1.63 eV, against a bar of 0.50 and 1.60 for predicting no change"}}, "known_limit": "Against 12 measured cases on GaN and SiC, ten of this method's conduction edges were within about 0.8 eV, as often high as low. MgO's was about 3 eV too low, and that of an oxide of Al and Ti 1.5 eV too high. So a change in the barrier for electrons between insulators was no better than predicting none.", "caveats": ["By our own rule, a cell is partly crystallised if its cations' strongest Bragg peak is over half a perfect crystal's. Glassy ones have 0.15 to 0.4 of it, and some lie between.", "The hybrid's gaps of these glasses can miss those of real films by about 2 eV either way. Silica's is 9.9 eV against a measured 8.9 (Afanas'ev and Stesmans, 2000), and MgO's barriers on GaN are 2.3 eV for holes and 0.1 for electrons, against a measured 1.2 and 2.8 (Supardan and colleagues, 2019)."], "against_photoemission": "This very pair wasn't compared. In the check's Al₂O₃ on GaN, the insulator's conduction edge over the channel's valence edge is 0.13 eV above the median of 3 series of measurements (whose values span 0.8 eV), and the barrier for holes is within 0.1 eV of the median of 2 series of measurements (whose values span 0.8 eV). In the check's Al₀.₆₄Ti₀.₃₆O₁.₆₈ on GaN, the insulator's conduction edge over the channel's valence edge is 1.55 eV above one group's measured value, and the barrier for holes is 0.66 eV above one group's measured value. Nitrogen moves the valence edge, and this design may miss by another amount.", "quench_ps": 13.8, "partly_crystallised": false, "strongest_bragg_peak_of_the_cations": 0.185, "barriers_ev": {"electrons": 0.612, "holes": 1.732}, "r2scan_gap_at_one_k_point_ev": 0.019, "largest_force_left_ev_angstrom": 0.054, "structure_from_learned_potential": {"lattice_angstrom": [[9.567, 5.524, 0.0], [-9.567, 5.524, 0.0], [0.0, 0.0, 48.37]], "sites_fractional": [["Ga", 0.9987, 0.495, 0.5801], ["Ga", 0.166, 0.8274, 0.5812], ["Ga", 0.0002, 0.0006, 0.5796], ["Ga", 0.1737, 0.3398, 0.5759], ["Ga", 0.3331, 0.6678, 0.5785], ["Ga", 0.3303, 0.1682, 0.5799], ["Ga", 0.5053, 0.5061, 0.5788], ["Ga", 0.6666, 0.8391, 0.5809], ["Ga", 0.4987, 0.0043, 0.5792], ["Ga", 0.6652, 0.335, 0.5795], ["Ga", 0.8357, 0.6681, 0.5792], ["Ga", 0.8366, 0.1687, 0.5785], ["N", 0.165, 0.6628, 0.566], ["N", 0.3305, 0.0005, 0.5678], ["N", 0.1677, 0.1685, 0.5656], ["N", 0.3402, 0.5068, 0.5652], ["N", 0.4981, 0.8367, 0.5671], ["N", 0.498, 0.3341, 0.5666], ["N", 0.6706, 0.6748, 0.5666], ["N", 0.833, 0.0009, 0.5665], ["N", 0.6683, 0.1697, 0.5666], ["N", 0.8332, 0.4982, 0.5665], ["N", 0.0031, 0.8342, 0.5674], ["N", 0.0018, 0.331, 0.5657], ["Ga", 0.1662, 0.6662, 0.5262], ["Ga", 0.3324, 0.9996, 0.5268], ["Ga", 0.1669, 0.1662, 0.5257], ["Ga", 0.3349, 0.5015, 0.5253], ["Ga", 0.5001, 0.8337, 0.5264], ["Ga", 0.4995, 0.3332, 0.5262], ["Ga", 0.6676, 0.6684, 0.5264], ["Ga", 0.8332, 0.9998, 0.5263], ["Ga", 0.6669, 0.1674, 0.5261], ["Ga", 0.8335, 0.4996, 0.5264], ["Ga", 0.0008, 0.8334, 0.5267], ["Ga", 0.9997, 0.3332, 0.5256], ["N", 0.0, 0.5, 0.5131], ["N", 0.1667, 0.8333, 0.5131], ["N", 0.0, 0.0, 0.5131], ["N", 0.1667, 0.3333, 0.5131], ["N", 0.3333, 0.6667, 0.5131], ["N", 0.3333, 0.1667, 0.5131], ["N", 0.5, 0.5, 0.5131], ["N", 0.6667, 0.8333, 0.5131], ["N", 0.5, 0.0, 0.5131], ["N", 0.6667, 0.3333, 0.5131], ["N", 0.8333, 0.6667, 0.5131], ["N", 0.8333, 0.1667, 0.5131], ["Ga", 0.0, 0.5, 0.4727], ["Ga", 0.1667, 0.8333, 0.4727], ["Ga", 0.0, 0.0, 0.4727], ["Ga", 0.1667, 0.3333, 0.4727], ["Ga", 0.3333, 0.6667, 0.4727], ["Ga", 0.3333, 0.1667, 0.4727], ["Ga", 0.5, 0.5, 0.4727], ["Ga", 0.6667, 0.8333, 0.4727], ["Ga", 0.5, 0.0, 0.4727], ["Ga", 0.6667, 0.3333, 0.4727], ["Ga", 0.8333, 0.6667, 0.4727], ["Ga", 0.8333, 0.1667, 0.4727], ["N", 0.1667, 0.6667, 0.4594], ["N", 0.3333, 1.0, 0.4594], ["N", 0.1667, 0.1667, 0.4594], ["N", 0.3333, 0.5, 0.4594], ["N", 0.5, 0.8333, 0.4594], ["N", 0.5, 0.3333, 0.4594], ["N", 0.6667, 0.6667, 0.4594], ["N", 0.8333, 1.0, 0.4594], ["N", 0.6667, 0.1667, 0.4594], ["N", 0.8333, 0.5, 0.4594], ["N", 0.0, 0.8333, 0.4594], ["N", 1.0, 0.3333, 0.4594], ["Ga", 0.1667, 0.6667, 0.419], ["Ga", 0.3333, 1.0, 0.419], ["Ga", 0.1667, 0.1667, 0.419], ["Ga", 0.3333, 0.5, 0.419], ["Ga", 0.5, 0.8333, 0.419], ["Ga", 0.5, 0.3333, 0.419], ["Ga", 0.6667, 0.6667, 0.419], ["Ga", 0.8333, 1.0, 0.419], ["Ga", 0.6667, 0.1667, 0.419], ["Ga", 0.8333, 0.5, 0.419], ["Ga", 0.0, 0.8333, 0.419], ["Ga", 1.0, 0.3333, 0.419], ["N", 0.0, 0.5, 0.4057], ["N", 0.1667, 0.8333, 0.4057], ["N", 0.0, 0.0, 0.4057], ["N", 0.1667, 0.3333, 0.4057], ["N", 0.3333, 0.6667, 0.4057], ["N", 0.3333, 0.1667, 0.4057], ["N", 0.5, 0.5, 0.4057], ["N", 0.6667, 0.8333, 0.4057], ["N", 0.5, 0.0, 0.4057], ["N", 0.6667, 0.3333, 0.4057], ["N", 0.8333, 0.6667, 0.4057], ["N", 0.8333, 0.1667, 0.4057], ["Ga", 0.0, 0.5, 0.3653], ["Ga", 0.1667, 0.8333, 0.3653], ["Ga", 0.0, 0.0, 0.3653], ["Ga", 0.1667, 0.3333, 0.3653], ["Ga", 0.3333, 0.6667, 0.3653], ["Ga", 0.3333, 0.1667, 0.3653], ["Ga", 0.5, 0.5, 0.3653], ["Ga", 0.6667, 0.8333, 0.3653], ["Ga", 0.5, 0.0, 0.3653], ["Ga", 0.6667, 0.3333, 0.3653], ["Ga", 0.8333, 0.6667, 0.3653], ["Ga", 0.8333, 0.1667, 0.3653], ["N", 0.1667, 0.6667, 0.3521], ["N", 0.3333, 1.0, 0.3521], ["N", 0.1667, 0.1667, 0.3521], ["N", 0.3333, 0.5, 0.3521], ["N", 0.5, 0.8333, 0.3521], ["N", 0.5, 0.3333, 0.3521], ["N", 0.6667, 0.6667, 0.3521], ["N", 0.8333, 1.0, 0.3521], ["N", 0.6667, 0.1667, 0.3521], ["N", 0.8333, 0.5, 0.3521], ["N", 0.0, 0.8333, 0.3521], ["N", 1.0, 0.3333, 0.3521], ["H", 0.3333, 1.0, 0.331], ["H", 0.1667, 0.1667, 0.331], ["H", 0.3333, 0.5, 0.331], ["H", 0.5, 0.8333, 0.331], ["H", 0.6667, 0.6667, 0.331], ["H", 0.6667, 0.1667, 0.331], ["H", 0.8333, 0.5, 0.331], ["H", 0.0, 0.8333, 0.331], ["H", 1.0, 0.3333, 0.331], ["Ga", 0.0082, 0.5018, 0.0006], ["Ga", 0.1658, 0.8374, 0.0023], ["Ga", 0.9961, 0.9987, 0.0007], ["Ga", 0.1644, 0.3314, 0.0006], ["Ga", 0.3372, 0.6668, 0.9958], ["Ga", 0.3336, 0.169, 0.0033], ["Ga", 0.5011, 0.5012, 0.0009], ["Ga", 0.6717, 0.8321, 0.9965], ["Ga", 0.4971, 0.9986, 0.0016], ["Ga", 0.6713, 0.3336, 0.0026], ["Ga", 0.8376, 0.6603, 0.9974], ["Ga", 0.8278, 0.16, 0.9997], ["N", 0.1739, 0.671, 0.0122], ["N", 0.334, 0.0021, 0.0146], ["N", 0.1646, 0.1648, 0.0139], ["N", 0.333, 0.501, 0.0131], ["N", 0.5028, 0.8322, 0.011], ["N", 0.5036, 0.3357, 0.0135], ["N", 0.6709, 0.6652, 0.0118], ["N", 0.8285, 0.9963, 0.0135], ["N", 0.6639, 0.1635, 0.0142], ["N", 0.8386, 0.4971, 0.0142], ["N", 0.9964, 0.832, 0.0136], ["N", 0.9963, 0.3281, 0.0127], ["Ga", 0.1685, 0.667, 0.0532], ["Ga", 0.3336, 0.0001, 0.0547], ["Ga", 0.1654, 0.1661, 0.0541], ["Ga", 0.3333, 0.5008, 0.0533], ["Ga", 0.5007, 0.832, 0.0525], ["Ga", 0.5011, 0.3345, 0.0543], ["Ga", 0.6684, 0.6674, 0.0527], ["Ga", 0.8318, 0.9989, 0.0535], ["Ga", 0.6668, 0.1662, 0.0542], ["Ga", 0.8347, 0.5008, 0.054], ["Ga", 0.9985, 0.8327, 0.0536], ["Ga", 0.999, 0.3322, 0.0535], ["N", 0.0, 0.5, 0.0669], ["N", 0.1667, 0.8333, 0.0669], ["N", 0.0, 0.0, 0.0669], ["N", 0.1667, 0.3333, 0.0669], ["N", 0.3333, 0.6667, 0.0669], ["N", 0.3333, 0.1667, 0.0669], ["N", 0.5, 0.5, 0.0669], ["N", 0.6667, 0.8333, 0.0669], ["N", 0.5, 0.0, 0.0669], ["N", 0.6667, 0.3333, 0.0669], ["N", 0.8333, 0.6667, 0.0669], ["N", 0.8333, 0.1667, 0.0669], ["Ga", 0.0, 0.5, 0.1074], ["Ga", 0.1667, 0.8333, 0.1074], ["Ga", 0.0, 0.0, 0.1074], ["Ga", 0.1667, 0.3333, 0.1074], ["Ga", 0.3333, 0.6667, 0.1074], ["Ga", 0.3333, 0.1667, 0.1074], ["Ga", 0.5, 0.5, 0.1074], ["Ga", 0.6667, 0.8333, 0.1074], ["Ga", 0.5, 0.0, 0.1074], ["Ga", 0.6667, 0.3333, 0.1074], ["Ga", 0.8333, 0.6667, 0.1074], ["Ga", 0.8333, 0.1667, 0.1074], ["N", 0.1667, 0.6667, 0.1206], ["N", 0.3333, 1.0, 0.1206], ["N", 0.1667, 0.1667, 0.1206], ["N", 0.3333, 0.5, 0.1206], ["N", 0.5, 0.8333, 0.1206], ["N", 0.5, 0.3333, 0.1206], ["N", 0.6667, 0.6667, 0.1206], ["N", 0.8333, 1.0, 0.1206], ["N", 0.6667, 0.1667, 0.1206], ["N", 0.8333, 0.5, 0.1206], ["N", 0.0, 0.8333, 0.1206], ["N", 1.0, 0.3333, 0.1206], ["Ga", 0.1667, 0.6667, 0.1611], ["Ga", 0.3333, 1.0, 0.1611], ["Ga", 0.1667, 0.1667, 0.1611], ["Ga", 0.3333, 0.5, 0.1611], ["Ga", 0.5, 0.8333, 0.1611], ["Ga", 0.5, 0.3333, 0.1611], ["Ga", 0.6667, 0.6667, 0.1611], ["Ga", 0.8333, 1.0, 0.1611], ["Ga", 0.6667, 0.1667, 0.1611], ["Ga", 0.8333, 0.5, 0.1611], ["Ga", 0.0, 0.8333, 0.1611], ["Ga", 1.0, 0.3333, 0.1611], ["N", 0.0, 0.5, 0.1743], ["N", 0.1667, 0.8333, 0.1743], ["N", 0.0, 0.0, 0.1743], ["N", 0.1667, 0.3333, 0.1743], ["N", 0.3333, 0.6667, 0.1743], ["N", 0.3333, 0.1667, 0.1743], ["N", 0.5, 0.5, 0.1743], ["N", 0.6667, 0.8333, 0.1743], ["N", 0.5, 0.0, 0.1743], ["N", 0.6667, 0.3333, 0.1743], ["N", 0.8333, 0.6667, 0.1743], ["N", 0.8333, 0.1667, 0.1743], ["Ga", 0.0, 0.5, 0.2148], ["Ga", 0.1667, 0.8333, 0.2148], ["Ga", 0.0, 0.0, 0.2148], ["Ga", 0.1667, 0.3333, 0.2148], ["Ga", 0.3333, 0.6667, 0.2148], ["Ga", 0.3333, 0.1667, 0.2148], ["Ga", 0.5, 0.5, 0.2148], ["Ga", 0.6667, 0.8333, 0.2148], ["Ga", 0.5, 0.0, 0.2148], ["Ga", 0.6667, 0.3333, 0.2148], ["Ga", 0.8333, 0.6667, 0.2148], ["Ga", 0.8333, 0.1667, 0.2148], ["N", 0.1667, 0.6667, 0.228], ["N", 0.3333, 1.0, 0.228], ["N", 0.1667, 0.1667, 0.228], ["N", 0.3333, 0.5, 0.228], ["N", 0.5, 0.8333, 0.228], ["N", 0.5, 0.3333, 0.228], ["N", 0.6667, 0.6667, 0.228], ["N", 0.8333, 1.0, 0.228], ["N", 0.6667, 0.1667, 0.228], ["N", 0.8333, 0.5, 0.228], ["N", 0.0, 0.8333, 0.228], ["N", 1.0, 0.3333, 0.228], ["H", 0.3333, 1.0, 0.2491], ["H", 0.1667, 0.1667, 0.2491], ["H", 0.3333, 0.5, 0.2491], ["H", 0.5, 0.8333, 0.2491], ["H", 0.6667, 0.6667, 0.2491], ["H", 0.6667, 0.1667, 0.2491], ["H", 0.8333, 0.5, 0.2491], ["H", 0.0, 0.8333, 0.2491], ["H", 1.0, 0.3333, 0.2491], ["N", 0.3476, 0.6626, 0.9558], ["O", 0.9742, 0.0131, 0.9635], ["Al", 0.4347, 0.5713, 0.6994], ["Al", 0.1629, 0.3201, 0.6813], ["O", 0.9566, 0.5104, 0.7742], ["Al", 0.8704, 0.9658, 0.8193], ["Ge", 0.402, 0.4098, 0.8286], ["O", 0.5492, 0.1135, 0.8254], ["O", 0.7048, 0.3283, 0.8654], ["Ge", 0.3618, 0.5092, 0.6312], ["Ge", 0.6668, 0.0273, 0.6315], ["Ge", 0.964, 0.7665, 0.7879], ["O", 0.4216, 0.3605, 0.8651], ["Al", 0.152, 0.1798, 0.6289], ["N", 0.0919, 0.8082, 0.7606], ["Ge", 0.4725, 0.1797, 0.6402], ["Al", 0.2753, 0.9194, 0.7722], ["O", 0.823, 0.6441, 0.6167], ["O", 0.3482, 0.0977, 0.7826], ["O", 0.6154, 0.4307, 0.9086], ["O", 0.5065, 0.83, 0.8226], ["O", 0.8228, 0.1794, 0.6184], ["O", 0.2574, 0.0546, 0.845], ["N", 0.0176, 0.4736, 0.6177], ["O", 0.2188, 0.206, 0.693], ["O", 0.4748, 0.4883, 0.9611], ["Ge", 0.6317, 0.2876, 0.8337], ["Ge", 0.7351, 0.5809, 0.6987], ["O", 0.5321, 0.1409, 0.7041], ["O", 0.4414, 0.2634, 0.7361], ["Al", 0.1773, 0.5919, 0.9382], ["Ge", 0.3177, 0.3265, 0.9495], ["O", 0.2802, 0.8946, 0.8113], ["O", 0.0364, 0.5514, 0.7222], ["O", 0.6282, 0.3422, 0.6184], ["O", 0.6557, 0.8787, 0.6179], ["O", 0.505, 0.614, 0.9087], ["Al", 0.1559, 0.8594, 0.8436], ["Ge", 0.044, 0.7243, 0.7263], ["O", 0.9627, 0.8602, 0.9223], ["O", 0.1187, 0.7128, 0.9236], ["O", 0.9026, 0.7187, 0.7085], ["O", 0.739, 0.4448, 0.7166], ["O", 0.1844, 0.7944, 0.6178], ["O", 0.4166, 0.8923, 0.6717], ["N", 0.9689, 0.2541, 0.868], ["Al", 0.9433, 0.5282, 0.8337], ["O", 0.32, 0.3229, 0.9143], ["O", 0.0797, 0.8179, 0.8762], ["O", 0.0067, 0.9408, 0.7988], ["N", 0.8773, 0.6356, 0.9612], ["O", 0.1987, 0.8331, 0.7087], ["Ge", 0.6529, 0.1579, 0.949], ["O", 0.2466, 0.762, 0.8557], ["N", 0.4925, 0.6905, 0.7669], ["O", 0.2483, 0.6505, 0.7992], ["O", 0.771, 0.1154, 0.9624], ["Al", 0.9866, 0.4003, 0.8902], ["Ge", 0.8448, 0.9169, 0.9396], ["O", 0.1739, 0.3267, 0.9626], ["N", 0.3298, 0.4385, 0.7261], ["O", 0.2313, 0.3522, 0.6138], ["O", 0.1784, 0.8883, 0.9649], ["O", 0.87, 0.9625, 0.8543], ["O", 0.0158, 0.0346, 0.616], ["N", 0.3488, 0.6767, 0.7139], ["Ge", 0.6702, 0.5166, 0.631], ["O", 0.1545, 0.534, 0.9025], ["N", 0.901, 0.0497, 0.7497], ["O", 0.27, 0.0182, 0.9145], ["O", 0.6924, 0.0607, 0.6667], ["Ge", 0.0965, 0.5069, 0.7879], ["Ge", 0.9314, 0.0864, 0.8808], ["Ge", 0.3797, 0.5104, 0.7611], ["Ge", 0.2811, 0.2505, 0.7264], ["O", 0.839, 0.018, 0.9113], ["O", 0.99, 0.5371, 0.8673], ["Al", 0.6216, 0.2727, 0.7289], ["Ge", 0.775, 0.0824, 0.7312], ["Ge", 0.5584, 0.0109, 0.6916], ["O", 0.3152, 0.1662, 0.62], ["O", 0.3992, 0.8938, 0.7575], ["N", 0.613, 0.932, 0.72], ["N", 0.673, 0.804, 0.956], ["Al", 0.7838, 0.4673, 0.7797], ["O", 0.7777, 0.4279, 0.8165], ["O", 0.0257, 0.4243, 0.82], ["O", 0.5111, 0.5839, 0.8242], ["O", 0.5935, 0.1559, 0.9152], ["O", 0.7396, 0.8469, 0.7999], ["N", 0.8599, 0.3922, 0.9155], ["O", 0.6339, 0.3225, 0.7672], ["Al", 0.1235, 0.6796, 0.8875], ["O", 0.8738, 0.3553, 0.6701], ["O", 0.4807, 0.0381, 0.9627], ["Al", 0.4561, 0.2751, 0.7735], ["Ge", 0.2725, 0.7531, 0.6879], ["O", 0.0692, 0.359, 0.7059], ["Al", 0.3813, 0.0879, 0.8184], ["O", 0.0102, 0.7111, 0.8214], ["Al", 0.8671, 0.4749, 0.9489], ["O", 0.1801, 0.1723, 0.7557], ["O", 0.5257, 0.0496, 0.6179], ["Al", 0.1087, 0.952, 0.9], ["N", 0.9301, 0.0585, 0.7236], ["Al", 0.0391, 0.0938, 0.7776], ["Al", 0.5672, 0.7341, 0.8035], ["O", 0.1036, 0.0952, 0.8837], ["Al", 0.2469, 0.2009, 0.8617], ["O", 0.3232, 0.6373, 0.6184], ["Al", 0.0469, 0.28, 0.8331], ["O", 0.61, 0.6307, 0.7032], ["O", 0.6952, 0.5066, 0.6659], ["N", 0.7909, 0.2512, 0.73], ["N", 0.218, 0.2938, 0.8318], ["O", 0.0322, 0.4975, 0.9617], ["Ge", 0.69, 0.331, 0.902], ["O", 0.965, 0.1446, 0.806], ["O", 0.3349, 0.4754, 0.6686], ["Ge", 0.1461, 0.635, 0.6327], ["N", 0.1595, 0.6097, 0.6681], ["Ge", 0.3362, 0.7741, 0.825], ["Ge", 0.9075, 0.3782, 0.7048], ["Ge", 0.5033, 0.6617, 0.943], ["Al", 0.1815, 0.5076, 0.7258], ["Al", 0.0264, 0.773, 0.9449], ["O", 0.0624, 0.2499, 0.6522], ["O", 0.4848, 0.2985, 0.8176], ["O", 0.8003, 0.6331, 0.7784], ["Al", 0.4761, 0.4491, 0.8988], ["N", 0.5219, 0.5311, 0.6186], ["O", 0.705, 0.3286, 0.9638], ["O", 0.1763, 0.4579, 0.7624], ["Ge", 0.4689, 0.8021, 0.7417], ["Al", 0.947, 0.3218, 0.6407], ["O", 0.3405, 0.1875, 0.9635], ["O", 0.4046, 0.3997, 0.7826], ["Al", 0.3238, 0.0304, 0.9478]]}, "structure_after_r2scan": {"lattice_angstrom": [[9.567, 5.524, 0.0], [-9.567, 5.524, 0.0], [0.0, 0.0, 48.37]], "sites_fractional": [["Ga", 0.9985, 0.4947, 0.5806], ["Ga", 0.1654, 0.8273, 0.5814], ["Ga", 0.9991, 0.0001, 0.5797], ["Ga", 0.173, 0.3393, 0.5761], ["Ga", 0.3325, 0.6674, 0.5789], ["Ga", 0.3298, 0.1682, 0.5801], ["Ga", 0.5046, 0.5058, 0.5794], ["Ga", 0.6661, 0.839, 0.5811], ["Ga", 0.4983, 0.0041, 0.5795], ["Ga", 0.6647, 0.335, 0.5799], ["Ga", 0.8348, 0.6676, 0.5798], ["Ga", 0.8358, 0.1687, 0.5788], ["N", 0.165, 0.6627, 0.5662], ["N", 0.3302, 0.0005, 0.568], ["N", 0.1676, 0.1685, 0.5657], ["N", 0.3397, 0.5065, 0.5655], ["N", 0.4976, 0.8365, 0.5673], ["N", 0.4977, 0.3343, 0.5669], ["N", 0.6698, 0.6743, 0.567], ["N", 0.8322, 0.001, 0.5666], ["N", 0.6677, 0.1698, 0.5669], ["N", 0.8328, 0.4981, 0.5669], ["N", 0.0022, 0.8335, 0.5676], ["N", 0.0015, 0.3309, 0.5659], ["Ga", 0.1662, 0.6661, 0.5263], ["Ga", 0.3324, 0.9997, 0.5268], ["Ga", 0.1669, 0.1663, 0.5257], ["Ga", 0.335, 0.5016, 0.5254], ["Ga", 0.4999, 0.8337, 0.5265], ["Ga", 0.4995, 0.3333, 0.5263], ["Ga", 0.6675, 0.6683, 0.5265], ["Ga", 0.8331, 0.9998, 0.5263], ["Ga", 0.6669, 0.1675, 0.5262], ["Ga", 0.8334, 0.4997, 0.5265], ["Ga", 0.0005, 0.8331, 0.5268], ["Ga", 0.9997, 0.3332, 0.5257], ["N", 0.0, 0.5, 0.5131], ["N", 0.1667, 0.8333, 0.5131], ["N", 0.0, 0.0, 0.5131], ["N", 0.1667, 0.3333, 0.5131], ["N", 0.3333, 0.6667, 0.5131], ["N", 0.3333, 0.1667, 0.5131], ["N", 0.5, 0.5, 0.5131], ["N", 0.6667, 0.8333, 0.5131], ["N", 0.5, 0.0, 0.5131], ["N", 0.6667, 0.3333, 0.5131], ["N", 0.8333, 0.6667, 0.5131], ["N", 0.8333, 0.1667, 0.5131], ["Ga", 0.0, 0.5, 0.4727], ["Ga", 0.1667, 0.8333, 0.4727], ["Ga", 0.0, 0.0, 0.4727], ["Ga", 0.1667, 0.3333, 0.4727], ["Ga", 0.3333, 0.6667, 0.4727], ["Ga", 0.3333, 0.1667, 0.4727], ["Ga", 0.5, 0.5, 0.4727], ["Ga", 0.6667, 0.8333, 0.4727], ["Ga", 0.5, 0.0, 0.4727], ["Ga", 0.6667, 0.3333, 0.4727], ["Ga", 0.8333, 0.6667, 0.4727], ["Ga", 0.8333, 0.1667, 0.4727], ["N", 0.1667, 0.6667, 0.4594], ["N", 0.3333, 1.0, 0.4594], ["N", 0.1667, 0.1667, 0.4594], ["N", 0.3333, 0.5, 0.4594], ["N", 0.5, 0.8333, 0.4594], ["N", 0.5, 0.3333, 0.4594], ["N", 0.6667, 0.6667, 0.4594], ["N", 0.8333, 1.0, 0.4594], ["N", 0.6667, 0.1667, 0.4594], ["N", 0.8333, 0.5, 0.4594], ["N", 0.0, 0.8333, 0.4594], ["N", 1.0, 0.3333, 0.4594], ["Ga", 0.1667, 0.6667, 0.419], ["Ga", 0.3333, 1.0, 0.419], ["Ga", 0.1667, 0.1667, 0.419], ["Ga", 0.3333, 0.5, 0.419], ["Ga", 0.5, 0.8333, 0.419], ["Ga", 0.5, 0.3333, 0.419], ["Ga", 0.6667, 0.6667, 0.419], ["Ga", 0.8333, 1.0, 0.419], ["Ga", 0.6667, 0.1667, 0.419], ["Ga", 0.8333, 0.5, 0.419], ["Ga", 0.0, 0.8333, 0.419], ["Ga", 1.0, 0.3333, 0.419], ["N", 0.0, 0.5, 0.4057], ["N", 0.1667, 0.8333, 0.4057], ["N", 0.0, 0.0, 0.4057], ["N", 0.1667, 0.3333, 0.4057], ["N", 0.3333, 0.6667, 0.4057], ["N", 0.3333, 0.1667, 0.4057], ["N", 0.5, 0.5, 0.4057], ["N", 0.6667, 0.8333, 0.4057], ["N", 0.5, 0.0, 0.4057], ["N", 0.6667, 0.3333, 0.4057], ["N", 0.8333, 0.6667, 0.4057], ["N", 0.8333, 0.1667, 0.4057], ["Ga", 0.0, 0.5, 0.3653], ["Ga", 0.1667, 0.8333, 0.3653], ["Ga", 0.0, 0.0, 0.3653], ["Ga", 0.1667, 0.3333, 0.3653], ["Ga", 0.3333, 0.6667, 0.3653], ["Ga", 0.3333, 0.1667, 0.3653], ["Ga", 0.5, 0.5, 0.3653], ["Ga", 0.6667, 0.8333, 0.3653], ["Ga", 0.5, 0.0, 0.3653], ["Ga", 0.6667, 0.3333, 0.3653], ["Ga", 0.8333, 0.6667, 0.3653], ["Ga", 0.8333, 0.1667, 0.3653], ["N", 0.1667, 0.6667, 0.3521], ["N", 0.3333, 1.0, 0.3521], ["N", 0.1667, 0.1667, 0.3521], ["N", 0.3333, 0.5, 0.3521], ["N", 0.5, 0.8333, 0.3521], ["N", 0.5, 0.3333, 0.3521], ["N", 0.6667, 0.6667, 0.3521], ["N", 0.8333, 1.0, 0.3521], ["N", 0.6667, 0.1667, 0.3521], ["N", 0.8333, 0.5, 0.3521], ["N", 0.0, 0.8333, 0.3521], ["N", 1.0, 0.3333, 0.3521], ["H", 0.3333, 1.0, 0.331], ["H", 0.1667, 0.1667, 0.331], ["H", 0.3333, 0.5, 0.331], ["H", 0.5, 0.8333, 0.331], ["H", 0.6667, 0.6667, 0.331], ["H", 0.6667, 0.1667, 0.331], ["H", 0.8333, 0.5, 0.331], ["H", 0.0, 0.8333, 0.331], ["H", 1.0, 0.3333, 0.331], ["Ga", 0.007, 0.5012, 0.0007], ["Ga", 0.1654, 0.8373, 0.0024], ["Ga", 0.9954, 0.9986, 0.0011], ["Ga", 0.1643, 0.3312, 0.0008], ["Ga", 0.3357, 0.6663, 0.9961], ["Ga", 0.3329, 0.1683, 0.0034], ["Ga", 0.5002, 0.5013, 0.0012], ["Ga", 0.6706, 0.8316, 0.9967], ["Ga", 0.4969, 0.9988, 0.0017], ["Ga", 0.6705, 0.334, 0.0031], ["Ga", 0.8376, 0.6607, 0.9978], ["Ga", 0.8268, 0.1601, 0.9997], ["N", 0.1727, 0.6707, 0.0123], ["N", 0.3339, 0.002, 0.0147], ["N", 0.1644, 0.1645, 0.014], ["N", 0.3323, 0.5009, 0.0133], ["N", 0.5021, 0.8321, 0.0111], ["N", 0.5026, 0.3356, 0.0136], ["N", 0.6702, 0.6653, 0.012], ["N", 0.8276, 0.9965, 0.0135], ["N", 0.6634, 0.1637, 0.0143], ["N", 0.8384, 0.4973, 0.0145], ["N", 0.9965, 0.8324, 0.0138], ["N", 0.996, 0.3279, 0.0127], ["Ga", 0.1684, 0.667, 0.0533], ["Ga", 0.3336, 0.0001, 0.0548], ["Ga", 0.1654, 0.1662, 0.0543], ["Ga", 0.3331, 0.5008, 0.0535], ["Ga", 0.5006, 0.8321, 0.0526], ["Ga", 0.5008, 0.3345, 0.0544], ["Ga", 0.6683, 0.6674, 0.0529], ["Ga", 0.8316, 0.999, 0.0536], ["Ga", 0.6667, 0.1661, 0.0544], ["Ga", 0.8347, 0.5009, 0.0542], ["Ga", 0.9985, 0.8328, 0.0538], ["Ga", 0.9989, 0.3322, 0.0535], ["N", 0.0, 0.5, 0.0669], ["N", 0.1667, 0.8333, 0.0669], ["N", 0.0, 0.0, 0.0669], ["N", 0.1667, 0.3333, 0.0669], ["N", 0.3333, 0.6667, 0.0669], ["N", 0.3333, 0.1667, 0.0669], ["N", 0.5, 0.5, 0.0669], ["N", 0.6667, 0.8333, 0.0669], ["N", 0.5, 0.0, 0.0669], ["N", 0.6667, 0.3333, 0.0669], ["N", 0.8333, 0.6667, 0.0669], ["N", 0.8333, 0.1667, 0.0669], ["Ga", 0.0, 0.5, 0.1074], ["Ga", 0.1667, 0.8333, 0.1074], ["Ga", 0.0, 0.0, 0.1074], ["Ga", 0.1667, 0.3333, 0.1074], ["Ga", 0.3333, 0.6667, 0.1074], ["Ga", 0.3333, 0.1667, 0.1074], ["Ga", 0.5, 0.5, 0.1074], ["Ga", 0.6667, 0.8333, 0.1074], ["Ga", 0.5, 0.0, 0.1074], ["Ga", 0.6667, 0.3333, 0.1074], ["Ga", 0.8333, 0.6667, 0.1074], ["Ga", 0.8333, 0.1667, 0.1074], ["N", 0.1667, 0.6667, 0.1206], ["N", 0.3333, 1.0, 0.1206], ["N", 0.1667, 0.1667, 0.1206], ["N", 0.3333, 0.5, 0.1206], ["N", 0.5, 0.8333, 0.1206], ["N", 0.5, 0.3333, 0.1206], ["N", 0.6667, 0.6667, 0.1206], ["N", 0.8333, 1.0, 0.1206], ["N", 0.6667, 0.1667, 0.1206], ["N", 0.8333, 0.5, 0.1206], ["N", 0.0, 0.8333, 0.1206], ["N", 1.0, 0.3333, 0.1206], ["Ga", 0.1667, 0.6667, 0.1611], ["Ga", 0.3333, 1.0, 0.1611], ["Ga", 0.1667, 0.1667, 0.1611], ["Ga", 0.3333, 0.5, 0.1611], ["Ga", 0.5, 0.8333, 0.1611], ["Ga", 0.5, 0.3333, 0.1611], ["Ga", 0.6667, 0.6667, 0.1611], ["Ga", 0.8333, 1.0, 0.1611], ["Ga", 0.6667, 0.1667, 0.1611], ["Ga", 0.8333, 0.5, 0.1611], ["Ga", 0.0, 0.8333, 0.1611], ["Ga", 1.0, 0.3333, 0.1611], ["N", 0.0, 0.5, 0.1743], ["N", 0.1667, 0.8333, 0.1743], ["N", 0.0, 0.0, 0.1743], ["N", 0.1667, 0.3333, 0.1743], ["N", 0.3333, 0.6667, 0.1743], ["N", 0.3333, 0.1667, 0.1743], ["N", 0.5, 0.5, 0.1743], ["N", 0.6667, 0.8333, 0.1743], ["N", 0.5, 0.0, 0.1743], ["N", 0.6667, 0.3333, 0.1743], ["N", 0.8333, 0.6667, 0.1743], ["N", 0.8333, 0.1667, 0.1743], ["Ga", 0.0, 0.5, 0.2148], ["Ga", 0.1667, 0.8333, 0.2148], ["Ga", 0.0, 0.0, 0.2148], ["Ga", 0.1667, 0.3333, 0.2148], ["Ga", 0.3333, 0.6667, 0.2148], ["Ga", 0.3333, 0.1667, 0.2148], ["Ga", 0.5, 0.5, 0.2148], ["Ga", 0.6667, 0.8333, 0.2148], ["Ga", 0.5, 0.0, 0.2148], ["Ga", 0.6667, 0.3333, 0.2148], ["Ga", 0.8333, 0.6667, 0.2148], ["Ga", 0.8333, 0.1667, 0.2148], ["N", 0.1667, 0.6667, 0.228], ["N", 0.3333, 1.0, 0.228], ["N", 0.1667, 0.1667, 0.228], ["N", 0.3333, 0.5, 0.228], ["N", 0.5, 0.8333, 0.228], ["N", 0.5, 0.3333, 0.228], ["N", 0.6667, 0.6667, 0.228], ["N", 0.8333, 1.0, 0.228], ["N", 0.6667, 0.1667, 0.228], ["N", 0.8333, 0.5, 0.228], ["N", 0.0, 0.8333, 0.228], ["N", 1.0, 0.3333, 0.228], ["H", 0.3333, 1.0, 0.2491], ["H", 0.1667, 0.1667, 0.2491], ["H", 0.3333, 0.5, 0.2491], ["H", 0.5, 0.8333, 0.2491], ["H", 0.6667, 0.6667, 0.2491], ["H", 0.6667, 0.1667, 0.2491], ["H", 0.8333, 0.5, 0.2491], ["H", 0.0, 0.8333, 0.2491], ["H", 1.0, 0.3333, 0.2491], ["N", 0.3443, 0.6608, 0.9561], ["O", 0.9707, 0.0069, 0.964], ["Al", 0.4317, 0.5692, 0.6997], ["Al", 0.1595, 0.3122, 0.6819], ["O", 0.9518, 0.5063, 0.7755], ["Al", 0.8707, 0.9586, 0.8208], ["Ge", 0.3963, 0.405, 0.8283], ["O", 0.5424, 0.1072, 0.827], ["O", 0.6992, 0.322, 0.8657], ["Ge", 0.3588, 0.5074, 0.6318], ["Ge", 0.6665, 0.027, 0.632], ["Ge", 0.9568, 0.7616, 0.7882], ["O", 0.419, 0.3569, 0.8655], ["Al", 0.15, 0.1782, 0.629], ["N", 0.0857, 0.8018, 0.7613], ["Ge", 0.4713, 0.1789, 0.6403], ["Al", 0.2686, 0.9126, 0.7727], ["O", 0.8204, 0.6433, 0.6173], ["O", 0.3443, 0.09, 0.7835], ["O", 0.6201, 0.441, 0.9083], ["O", 0.5032, 0.8257, 0.8239], ["O", 0.8219, 0.1793, 0.6187], ["O", 0.2516, 0.0495, 0.8458], ["N", 0.0178, 0.4735, 0.6183], ["O", 0.2197, 0.2028, 0.6936], ["O", 0.4741, 0.4888, 0.9616], ["Ge", 0.6257, 0.2828, 0.8339], ["Ge", 0.731, 0.5821, 0.6997], ["O", 0.5326, 0.1453, 0.7035], ["O", 0.4343, 0.2554, 0.737], ["Al", 0.1738, 0.5902, 0.9381], ["Ge", 0.3192, 0.3265, 0.9497], ["O", 0.2737, 0.8867, 0.8124], ["O", 0.0348, 0.5491, 0.7228], ["O", 0.6282, 0.3421, 0.6189], ["O", 0.6551, 0.8784, 0.6183], ["O", 0.4997, 0.613, 0.9088], ["Al", 0.1488, 0.8534, 0.8435], ["Ge", 0.0411, 0.7219, 0.7266], ["O", 0.9603, 0.8585, 0.9224], ["O", 0.1149, 0.7097, 0.9236], ["O", 0.9019, 0.7172, 0.7082], ["O", 0.7238, 0.45, 0.7202], ["O", 0.1811, 0.7945, 0.6181], ["O", 0.4176, 0.8928, 0.6727], ["N", 0.9646, 0.2503, 0.869], ["Al", 0.9367, 0.523, 0.8337], ["O", 0.3231, 0.3222, 0.9147], ["O", 0.0725, 0.8133, 0.8763], ["O", 0.0054, 0.9363, 0.7999], ["N", 0.8793, 0.6373, 0.9618], ["O", 0.1994, 0.8324, 0.7099], ["Ge", 0.6527, 0.1621, 0.9489], ["O", 0.2433, 0.7604, 0.8571], ["N", 0.4928, 0.6887, 0.7677], ["O", 0.2424, 0.6351, 0.8027], ["O", 0.7693, 0.1175, 0.9626], ["Al", 0.9809, 0.3966, 0.8904], ["Ge", 0.8421, 0.913, 0.9397], ["O", 0.1743, 0.324, 0.963], ["N", 0.3298, 0.4361, 0.7269], ["O", 0.2287, 0.3512, 0.6142], ["O", 0.1794, 0.888, 0.9651], ["O", 0.8682, 0.9559, 0.856], ["O", 0.0139, 0.0334, 0.6161], ["N", 0.3476, 0.6756, 0.7145], ["Ge", 0.6684, 0.5157, 0.632], ["O", 0.1489, 0.5298, 0.9029], ["N", 0.8979, 0.046, 0.7511], ["O", 0.2647, 0.0131, 0.9147], ["O", 0.6919, 0.0582, 0.6672], ["Ge", 0.0907, 0.4989, 0.7888], ["Ge", 0.9284, 0.0837, 0.8815], ["Ge", 0.3797, 0.5085, 0.7617], ["Ge", 0.275, 0.2452, 0.7274], ["O", 0.8358, 0.0161, 0.9123], ["O", 0.9829, 0.5325, 0.8676], ["Al", 0.6188, 0.2725, 0.7292], ["Ge", 0.7815, 0.0833, 0.731], ["Ge", 0.5592, 0.0133, 0.6925], ["O", 0.3129, 0.1659, 0.6202], ["O", 0.3901, 0.8785, 0.76], ["N", 0.6087, 0.9379, 0.7216], ["N", 0.6706, 0.8015, 0.9564], ["Al", 0.7774, 0.4612, 0.7794], ["O", 0.77, 0.424, 0.8169], ["O", 0.0142, 0.4148, 0.8209], ["O", 0.5062, 0.5796, 0.8255], ["O", 0.5833, 0.161, 0.9163], ["O", 0.7377, 0.8349, 0.803], ["N", 0.8535, 0.3872, 0.9161], ["O", 0.6269, 0.3126, 0.7683], ["Al", 0.1186, 0.6761, 0.8872], ["O", 0.8752, 0.3528, 0.6707], ["O", 0.481, 0.0393, 0.9631], ["Al", 0.4489, 0.2672, 0.7739], ["Ge", 0.2724, 0.7539, 0.6886], ["O", 0.0736, 0.3613, 0.7062], ["Al", 0.3754, 0.0806, 0.8191], ["O", 0.0041, 0.7055, 0.822], ["Al", 0.8655, 0.4759, 0.949], ["O", 0.1811, 0.1724, 0.7579], ["O", 0.525, 0.0487, 0.6184], ["Al", 0.1052, 0.9493, 0.8995], ["N", 0.9358, 0.0662, 0.7231], ["Al", 0.0305, 0.0893, 0.7778], ["Al", 0.5641, 0.7299, 0.8046], ["O", 0.1024, 0.0958, 0.8849], ["Al", 0.2443, 0.1983, 0.8621], ["O", 0.3221, 0.6368, 0.6188], ["Al", 0.0402, 0.2742, 0.8337], ["O", 0.608, 0.6361, 0.7026], ["O", 0.6929, 0.5029, 0.667], ["N", 0.7885, 0.2521, 0.7301], ["N", 0.2134, 0.2925, 0.8333], ["O", 0.0298, 0.4959, 0.9619], ["Ge", 0.6861, 0.3333, 0.9018], ["O", 0.9608, 0.136, 0.8079], ["O", 0.33, 0.4714, 0.6691], ["Ge", 0.1451, 0.636, 0.6332], ["N", 0.1565, 0.6127, 0.6686], ["Ge", 0.3325, 0.7686, 0.8263], ["Ge", 0.9111, 0.3733, 0.7052], ["Ge", 0.5004, 0.6613, 0.943], ["Al", 0.1821, 0.5085, 0.7265], ["Al", 0.0272, 0.7745, 0.9449], ["O", 0.0604, 0.2465, 0.6526], ["O", 0.4768, 0.2907, 0.8184], ["O", 0.7935, 0.6269, 0.7791], ["Al", 0.4751, 0.4499, 0.8982], ["N", 0.5191, 0.5284, 0.6195], ["O", 0.7047, 0.3311, 0.9645], ["O", 0.1784, 0.4604, 0.7628], ["Ge", 0.4693, 0.8005, 0.7424], ["Al", 0.947, 0.3207, 0.641], ["O", 0.341, 0.1867, 0.9637], ["O", 0.4041, 0.3974, 0.7835], ["Al", 0.3244, 0.0301, 0.9476]]}, "definitions": "The barrier for holes is the channel's valence edge less the insulator's, and that for electrons is the insulator's conduction edge less the channel's. By our own rule, the glass's valence edge passes over one filled level for every 20 anions, which in oxides usually puts it 0.2 to 0.7 eV under the highest, and with nitrogen can put it further. Its conduction edge passes over up to as many empty levels that are spread over fewer than ten atoms.", "run_times": ["r²SCAN and HSE06 on the channel's crystal (4 atoms): 11 s on 16 vCPUs (Intel Xeon).", "melt, quench and vibrations of the glass with PET-MAD, 6 runs (119 atoms): 2,036 to 2,453 s each on 4 vCPUs (AMD EPYC).", "r²SCAN relaxation of the glass in the DFT code, 6 runs (119 atoms): 156 to 549 s each on 16 vCPUs (AMD EPYC, Intel Xeon).", "levels of the glass in the DFT code, once with HSE06 and twice with dielectric-dependent PBE0, 6 runs (119 atoms): 254 to 769 s each on 16 vCPUs (AMD EPYC, Intel Xeon).", "melt and quench of the insulator on the channel with PET-MAD, 10 runs (306 atoms): 815 to 2,734 s each on 16 vCPUs (AMD EPYC, Intel Xeon).", "r²SCAN relaxation of the stack in the DFT code, 10 runs (396 atoms): 399 to 2,126 s each on 16 vCPUs (AMD EPYC, Intel Xeon)."]}